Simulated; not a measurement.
{"formula": "GdNiAl2", "space_group": "Cmcm", "property": "Mössbauer parameters", "of": {"nucleus": "155Gd"}, "method": {"name": "r²SCAN", "program": "dft", "known_error": "In our tests its isomer shifts missed 17 measured ones by 0.02 mm/s on average, of a range of 0.7."}, "notes": ["The parameters are for atoms at rest. Velocities are for the γ ray of 86.5 keV. The coupling is eQVzz, for the ground level's tabulated quadrupole moment Q of +1270 mb (Stone, IAEA, INDC(NDS)-0833, 2021).", "The isomer shift is against a source in SmPd₃, from the density at the nucleus by a straight line that is fitted to the measured shifts of 17 sites. Thirteen of those sites are in closely related silicides, and none is in an oxide. In our tests on three metals, Vzz was 0.4 to 1.6 times the measured one.", "Spin–orbit coupling is left out, which can move the gradients at and beside Gd. In our tests it moved some heavy elements' by next to nothing, and Bi's in Bi₂Se₃ by over half.", "The gradients are those of the magnetic state, whose order, uneven filling of the orbitals or slight distortion can give a site a gradient or an asymmetry that the structure's symmetry forbids.", "Where the asymmetry is near 1, the signs and Vzz's axis say little.", "The remaining notes are on the crystal's structure and ground state.", "r²SCAN can choose the wrong magnetic order in a metal."], "values": {"sites": {"Gd": {"isomer_shift_mm_per_s": 0.35, "quadrupole_coupling_mm_per_s": -6.45, "Vzz_1e21_V_per_m2": -14.6, "asymmetry": 0.95, "Vzz_axis": "along b (towards a neighbouring Ni)"}}}, "structure": {"cell": {"a": 4.054, "b": 10.357, "c": 6.866}, "sites": [["Gd", "4c", 0, 0.0569, 0.25], ["Ni", "4c", 0, 0.7834, 0.25], ["Al", "8f", 0, 0.3362, 0.056]], "relaxed_in": "r²SCAN", "starting_structure": "a calculated one from the Materials Project"}, "ground_state": {"method": "r²SCAN", "program": "dft", "energy_above_hull_meV_per_atom": 0, "magnetic_order": "ferromagnetic"}, "notes_on_the_results": {"notes": ["No hyperfine field is given, since in our tests at Eu and Gd its contact part was 3 to 8 times the whole measured field."]}, "run_times": {"this_property": ["r²SCAN single point with electric field gradients, 2 runs (8 atoms, spin-polarised): 42 s (1,344 k-points) and 84 s (2,880 k-points) on 16 vCPUs (AMD EPYC)."]}}